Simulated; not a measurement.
{"formula": "SbOF3", "space_group": "Imma", "property": "refractive index and optical absorption", "method": {"name": "r²SCAN+rVV10 by independent particles, moved to HSE06's gap, without excitons, local fields, phonons or spin–orbit coupling", "program": "dft", "known_error": "In our tests on 54 crystals with direct gaps over 1.2 eV, it missed the refractive index measured below the gap by 3% on average, while Abbe numbers were about a quarter too high, and absorption near the edge was often only half the measured."}, "notes": ["Local fields would lower the index and the absorption most for light polarised perpendicular to its chains. If p, d or f levels of Sb form a band edge, spin–orbit coupling mixes them, which can brighten a weak or forbidden transition, though not one that parity forbids, and can shrink the spread between polarisations.", "The remaining notes are on the crystal's structure and ground state.", "The gap of a halide in r²SCAN+rVV10 is typically 25 to 35% too narrow, by our tests."], "caution": "The crystal's structure or ground state is in some doubt; see the notes after the results.", "structure": {"cell": {"a": 6.158, "b": 7.464, "c": 5.718}, "sites": [["Sb", "4c", 0.25, 0.25, 0.25], ["O", "4e", 0, 0.25, 0.0469], ["F", "4e", 0, 0.25, 0.4922], ["F", "8g", 0.25, -0.0022, 0.25]], "relaxed_in": "r²SCAN+rVV10", "starting_structure": "a calculated one from the Alexandria database"}, "values": {"refractive_index_at_long_wavelengths": 1.62, "electronic_permittivity": 2.61, "refractive_index_at_589_nm": 1.63, "refractive_index_at_589_nm_by_polarisation": {"along a": 1.69, "along b": 1.61, "along c": 1.6}, "birefringence_at_long_wavelengths": 0.091, "birefringence_at_589_nm": 0.093, "abbe_number": 50, "onset_of_direct_absorption_at_1_per_μm_eV": 4.75, "onset_above_band_gap_eV": 0.66, "onset_of_direct_absorption_at_10_per_μm_eV": 5.83, "direct_absorption_at_589_nm_per_μm": 0, "efficiency_of_an_ideal_solar_cell_0.5_μm_thick_by_direct_absorption_percent": 0.0}, "ground_state": {"method": "r²SCAN+rVV10", "program": "dft", "energy_above_hull_meV_per_atom": 95, "magnetic_order": "none"}, "notes_on_the_results": {"notes": ["Every transition is moved up by 1.33 eV, which makes the least direct gap 4.09 eV, as in HSE06. That is also its band gap.", "The transition across r²SCAN+rVV10's least direct gap, at Γ, is forbidden or nearly so: its Kane energy 2|p|²/m is under 0.01 eV. The first transition at that point whose mean Kane energy is 1 eV or more lies 1.20 eV higher.", "Direct absorption that is under 1 per μm, but can still matter in a thick piece, begins at the least direct gap of 4.09 eV.", "Some polarisation reaches 1 per μm at 4.67 eV, and at 5.72 eV all of them do, a spread of 1.04 eV. By axis, it is first reached at 5.72 eV along a, 4.67 eV along b and 5.27 eV along c.", "Up to 11 eV, the mean ε₂, smoothed by 0.1 eV, has peaks of 1.1 at 7.0 eV and 2.1 at 10.0 eV.", "The onsets share the error of HSE06's gap. In our tests on crystals other than halides to which it gave 4 to 6 eV, HSE06 missed 14 measured band gaps by 0.4 eV on average, nearly always too narrow, and 28 edges of absorption by as much, either way.", "The remaining notes are on the crystal's structure and ground state.", "Another structure of this formula, one built by analogy with a form of IOF₃, in space group P2_12_12_1, whose strongest bonds, judged by their lengths, form a three-dimensional network, lies 89 meV per atom below the crystal."]}, "run_times": {"this_property": ["HSE06 single point (10 atoms, 4×4×4 k-mesh): 8 s on 16 vCPUs (AMD EPYC).", "r²SCAN+rVV10 single point with independent-particle optics (10 atoms, 5×5×5 k-mesh, 72 bands, k·p interpolation between the k-points): 21 s on 4 vCPUs (AMD EPYC).", "r²SCAN+rVV10 single point with independent-particle optics (10 atoms, 5×5×5 k-mesh, 1 k-point for the optics, 16 empty bands): 9 s on 4 vCPUs (AMD EPYC).", "Together these used 4.1 vCPU-minutes."]}}